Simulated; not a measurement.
{"formula": "KLuGe2O6", "space_group": "C2/c", "property": "electric field gradients and quadrupole couplings", "method": {"name": "r²SCAN", "program": "dft", "known_error": "In our tests on 74 crystals, 83 quadrupole couplings of various elements lay typically 10% from the measured ones, and within 25% four times in five, though small ones can be far off."}, "notes": ["The gradients are for atoms at rest. Vzz is the tensor's principal value of largest size. A coupling is the size of eQVzz/h, for the isotope's tabulated quadrupole moment Q (Stone, IAEA, INDC(NDS)-0833, 2021). A site's number counts its element's sites in the structure's order.", "Spin–orbit coupling is left out, which can move the gradients at and beside Lu. In our tests it moved some heavy elements' by next to nothing, and Bi's in Bi₂Se₃ by over half.", "The remaining notes are on the crystal's structure and ground state.", "The gap in r²SCAN is typically 20 to 30% too narrow, by our tests."], "structure": {"cell": {"a": 10.465, "b": 9.728, "c": 5.668, "beta": 104.29}, "sites": [["K", "4e", 0, 0.1836, 0.25], ["Lu", "4e", 0, 0.6063, 0.25], ["Ge", "8f", 0.2163, 0.0876, 0.7858], ["O", "8f", 0.1121, 0.429, 0.1327], ["O", "8f", 0.1518, 0.0151, 0.021], ["O", "8f", 0.1481, 0.2478, 0.7179]], "relaxed_in": "r²SCAN", "starting_structure": "a calculated one from the Open Quantum Materials Database"}, "values": {"sites": {"K": {"Vzz_1e21_V_per_m2": 1.84, "asymmetry": 0.02, "Vzz_axis": "at 82° to its shortest bond (to O)", "isotope": "39K", "quadrupole_coupling_size_MHz": 2.68, "highest_NQR_line_MHz": 1.34}, "Lu": {"Vzz_1e21_V_per_m2": 12.6, "asymmetry": 0.33, "isotope": "175Lu", "quadrupole_coupling_size_MHz": 1066, "highest_NQR_line_MHz": 226}, "Ge": {"Vzz_1e21_V_per_m2": -8.93, "asymmetry": 0.15, "isotope": "73Ge", "quadrupole_coupling_size_MHz": 42.3, "highest_NQR_line_MHz": 7.04}, "O1": {"Vzz_1e21_V_per_m2": 9.25, "asymmetry": 0.1, "isotope": "17O", "quadrupole_coupling_size_MHz": 5.73, "highest_NQR_line_MHz": 1.71}, "O2": {"Vzz_1e21_V_per_m2": 12.4, "asymmetry": 0.4, "isotope": "17O", "quadrupole_coupling_size_MHz": 7.68, "highest_NQR_line_MHz": 2.24}, "O3": {"Vzz_1e21_V_per_m2": 10.0, "asymmetry": 0.06, "isotope": "17O", "quadrupole_coupling_size_MHz": 6.21, "highest_NQR_line_MHz": 1.86}}}, "ground_state": {"method": "r²SCAN", "program": "dft", "energy_above_hull_meV_per_atom": 0, "magnetic_order": "none"}, "run_times": {"this_property": ["r²SCAN single point with electric field gradients (20 atoms, 144 k-points): 22 s on 16 vCPUs (Intel Xeon)."]}}